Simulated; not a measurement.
{"formula": "C8H4Br6", "space_group": "P2_1/c", "property": "electric field gradients and quadrupole couplings", "method": {"name": "r²SCAN+rVV10", "program": "dft", "known_error": "In our tests on 74 crystals, 83 quadrupole couplings of various elements lay typically 10% from the measured ones, and within 25% four times in five, though small ones can be far off."}, "notes": ["The gradients are for atoms at rest. Vzz is the tensor's principal value of largest size. A coupling is the size of eQVzz/h, for the isotope's tabulated quadrupole moment Q (Stone, IAEA, INDC(NDS)-0833, 2021). A site's number counts its element's sites in the structure's order.", "Our tests had no ²H. Where water or a CH₃, NH₃ or NH₄ group turns, a measured coupling is an average, and can be far smaller.", "The remaining notes are on the crystal's structure and ground state.", "In a crystal of molecules, the gap in r²SCAN+rVV10 was typically 35 to 45% narrower than by G₀W₀ in our tests."], "structure": {"cell": {"a": 6.263, "b": 9.756, "c": 11.205, "beta": 119.5}, "sites": [["C", "4e", 0.0505, 0.0981, 0.1023], ["C", "4e", 0.1146, 0.2049, 0.2113], ["C", "4e", 0.1863, 0.5472, 0.4775], ["C", "4e", 0.2353, 0.0499, 0.078], ["H", "4e", 0.3341, 0.5839, 0.4624], ["H", "4e", 0.4207, 0.088, 0.1389], ["Br", "4e", 0.1479, 0.7515, 0.7491], ["Br", "4e", 0.204, 0.1231, 0.6548], ["Br", "4e", 0.4005, 0.1449, 0.3847]], "relaxed_in": "r²SCAN+rVV10", "starting_structure": "a measured one from the Crystallography Open Database"}, "values": {"sites": {"C1": {"Vzz_1e21_V_per_m2": -2.25, "asymmetry": 0.57}, "C2": {"Vzz_1e21_V_per_m2": -2.95, "asymmetry": 0.06}, "C3": {"Vzz_1e21_V_per_m2": 2.93, "asymmetry": 0.2}, "C4": {"Vzz_1e21_V_per_m2": 2.87, "asymmetry": 0.16}, "H1": {"Vzz_1e21_V_per_m2": 2.89, "asymmetry": 0.07, "isotope": "2H", "quadrupole_coupling_size_MHz": 0.2, "highest_NQR_line_MHz": 0.153}, "H2": {"Vzz_1e21_V_per_m2": 2.84, "asymmetry": 0.08, "isotope": "2H", "quadrupole_coupling_size_MHz": 0.196, "highest_NQR_line_MHz": 0.151}, "Br1": {"Vzz_1e21_V_per_m2": 84.8, "asymmetry": 0.01, "Vzz_axis": "towards a neighbouring C", "isotope": "79Br", "quadrupole_coupling_size_MHz": 633, "highest_NQR_line_MHz": 316}, "Br2": {"Vzz_1e21_V_per_m2": 82.9, "asymmetry": 0.05, "Vzz_axis": "towards a neighbouring C", "isotope": "79Br", "quadrupole_coupling_size_MHz": 619, "highest_NQR_line_MHz": 310}, "Br3": {"Vzz_1e21_V_per_m2": 82.4, "asymmetry": 0.03, "Vzz_axis": "towards a neighbouring C", "isotope": "79Br", "quadrupole_coupling_size_MHz": 615, "highest_NQR_line_MHz": 308}}}, "ground_state": {"method": "r²SCAN+rVV10", "program": "dft", "energy_above_hull_meV_per_atom": 214, "magnetic_order": "none"}, "notes_on_the_results": {"notes": ["By Löwdin's projections, Br1's p orbital along the axis of Vzz holds 1.15 electrons, and the two across it 1.94 each on average; Br2's p orbital along the axis of Vzz holds 1.16 electrons, and the two across it 1.95 each on average; Br3's p orbital along the axis of Vzz holds 1.16 electrons, and the two across it 1.95 each on average. These counts move charge from anions to cations, so they compare only between sites with like neighbours, and to about 0.03 electron. In our tests such counts followed large changes of a gradient, but not always those of about 10%."]}, "run_times": {"this_property": ["r²SCAN+rVV10 single point with electric field gradients (36 atoms, 60 k-points): 12 s on 16 vCPUs (Intel Xeon).", "r²SCAN+rVV10 single point (36 atoms, 60 k-points): 22 s on 16 vCPUs (Intel Xeon).", "Together these used 9.1 vCPU-minutes."]}}